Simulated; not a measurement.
{"formula": "YNi4As2", "space_group": "P4_2/mnm", "property": "dilute substitutional solute", "of": {"solute": "Mn"}, "method": {"name": "r²SCAN supercell, relaxed in a fixed cell and corrected for its strain", "program": "dft", "known_error": "In pure non-magnetic metals, plain r²SCAN missed 22 measured heats of solution by 0.13 eV on average and up to 0.5, 32 changes of volume by 0.6 Å³ and up to 3.8, with transition metals' the worst, and 18 bindings with a vacancy by 0.07 eV and up to 0.2, and all three heats at saturation were 0.3 to 0.7 eV too high; no compound was checked."}, "notes": ["One atom of Mn took the place of one of Ni or Y or As in a supercell of 56 atoms that repeats every 10.2 Å, and the atoms were relaxed in the fixed cell. Each of three unlike sites was calculated."], "values": {"replaces": "Ni", "heat_of_solution_from_its_element_eV": -0.12, "chemical_potential_of_the_replaced_atom_for_that_heat_from_its_element_eV": 0.0, "heat_of_solution_at_saturation_eV": 0.69, "change_of_volume_Å3_per_solute_atom": 5.0, "solute_moment_μB": 3.5}, "structure": {"cell": {"a": 7.217, "c": 3.729}, "sites": [["Y", "2a", 0, 0, 0], ["Ni", "8i", 0.1539, 0.5872, 0], ["As", "4f", 0.2812, 0.2812, 0]], "relaxed_in": "r²SCAN", "starting_structure": "a calculated one from the Materials Project"}, "ground_state": {"method": "r²SCAN", "program": "dft", "energy_above_hull_meV_per_atom": 9, "magnetic_order": "none"}, "notes_on_the_results": {"notes": ["Its heat of solution on Ni is −0.12 eV, counted from antiferromagnetic δ-Mn (space group Im-3m, lower in r²SCAN than its usual form), so dissolving it gives off heat. That is for the growth of the host that favours the solute most, with a chemical potential, counted from the element at 0 K, of 0.00 eV for Ni, in equilibrium with elemental Ni. The heat would be 0.20 eV on Y and 1.11 eV on As, in the growth that favours each. At saturation the heat on Ni is 0.69 eV, with chemical potentials, counted from the elements at 0 K, of −0.81 eV for Mn and 0.00 eV for Ni, in equilibrium with elemental Ni and solid MnNi₃ from the Materials Project. The higher the heat at saturation, the less dissolves.", "With the Mn on Ni, relaxing moves the nearest atoms: 3 As by 0.08 Å outwards on average; 6 Ni by between 0.05 Å inwards and 0.06 Å outwards. The Mn ends 0.13 Å off the site, and as nearest neighbours has 6 Ni at 2.48 to 2.72 Å and 3 As at 2.50 Å. By the cell's stress and the host's bulk modulus, each atom of Mn would swell the crystal by 5.0 Å³, or 36% of a mean atom's volume. For the fixed cell's strain, 0.01 eV has been taken off its energy there. The Mn has a moment of 3.54 μB. A real solute's may fluctuate or be screened, which this calculation can't show, and its size and heat depend on it. The cell has a net moment of 3.64 μB, along the solute's. The host's largest moments, up to 0.22 μB, are on 5 Ni at 2.6 Å from the solute's site.", "On Y the Mn would change the volume by −6.5 Å³, has a moment of 4.15 μB, and has 6 As at 2.75 to 2.86 Å and 12 Ni at 3.17 Å. On As it would change the volume by +1.8 Å³, has a moment of 3.59 μB, and has 6 Ni at 2.41 Å and 1 Y at 2.81 Å.", "No site between the atoms was calculated. Each cell was relaxed again after the Mn had been pushed 0.3 Å off its place, so that no symmetry could hold it. That gained no more than 0.02 eV. A lower form may still have been missed. Zero-point motion and the entropy of vibrations are left out."]}, "run_times": {"this_property": ["Choice of a supercell: 2 s on 16 vCPUs (AMD EPYC).", "r²SCAN single point, 9 runs: from 10 s (14 atoms, 800 k-points) to 9.9 min (56 atoms, 200 k-points, spin-polarised) on 16 vCPUs (AMD EPYC), summing to 22 min.", "r²SCAN relaxation in a fixed cell, 12 runs (56 atoms, 3×3×3 k-mesh): from 30 s (4 steps) to 3.9 min (spin-polarised, 5 steps) on 16 vCPUs, summing to 20 min.", "Together these used 11 vCPU-hours.", "Its runs, timed or not, include those on the perfect crystal, but not any shared ones behind its elements' energies and its competing phases."]}}